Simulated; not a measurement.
{"material": "RuAl on CdTe(110)", "family": "semiconductors under one contact", "design": {"semiconductor": "CdTe", "face": "(110)", "contact": "RuAl"}, "name": "RuAl on CdTe(110)", "semiconductor": "CdTe", "semiconductor_face": "(110)", "contact": "RuAl", "contact_structure": "CsCl type", "contact_space_group": "Pm-3m", "spin": "none, so any magnetic order is left out", "terminating_element": null, "segregated_element": null, "method": "Periodic cells of alternating semiconductor and contact, each with two interfaces and its own orientation of the contact, which takes the strain. The learned potential PET-MAD chose each cell's endings and arrangement. Our DFT code then relaxed all but the semiconductor's middle in r²SCAN (PAW, 480 eV). A barrier joins r²SCAN's Fermi level to the bulk's HSE06 band edges through the electrostatic potential in that middle, with spin–orbit coupling in the valence edge. It and the interface energy are means of the cell's two interfaces. The interface energy is against the bulk semiconductor and the strained contact, whose strain energy is the learned potential's, at the chemical potentials given, which are in the middle of any range that is left free, and against the pure element for any added atoms. That with no reservoir has each cell at the potentials that favour it least, of those that the two crystals allow. A relaxation has settled once its forces are under 0.12 eV/Å and the next step promises under 0.03 eV, or once they are under 0.35 eV/Å and two steps have gained under 0.03 eV.", "check_against_measurements": {"summary": "The calculated electron barriers were compared with 84 published values, for cleanly laid metals and a few silicides on 16 semiconductors, and their difference between two semiconductors under one contact was 0.42 eV off (root mean square), or 0.38 eV without two partly finished cases. Diamond, SiC, GaN and ZnO were then set aside, as their barriers had been 0.6 to 1.2 eV off in separate checks of changing the contact, and on the other eleven it was 0.30 eV off, against 0.58 eV for predicting none, with barriers that were 0.16 eV too low on average, and nearly 0.4 eV on ZnS, ZnTe and CdTe. The difference between two contacts on one III–V crystal was worse than predicting none, and so was that between two nitrides or other such compounds on Si or Ge. On Ge, counting a later comparison, six of the seven contacts that were calculated under 0.35 eV measure 0.49 to 0.60. The ordered alloys, InAs, GaSb, AlSb, AlP, BP, BAs, BeTe, CdSe, the polar faces of CdS, compound contacts on any of these but Si and Ge, hole barriers, interface energies and the effect of changing the face are unchecked.", "properties": {"electron barrier": {"bar": "missed, with an error in a change of 0.42 eV, against a bar of 0.40 and 1.50 for predicting no change, once two partly finished cases are counted", "least_change_taken_as_resolved": "0.45 eV"}}, "failed": {"a barrier's change between two contacts on one III–V crystal": "an error in a change of 0.22 eV, against a bar of 0.40 and 0.17 for predicting no change", "a barrier's change between two nitrides or other such compounds on Si or Ge": "an error in a change of 0.36 eV, against a bar of 0.40 and 0.26 for predicting no change"}}, "notes": ["every interface is clean and at 0 K; the search lets the outer 3 to 4 Å of each crystal mix, which for a reactive metal can take up most or all of the contact, as that may be only 11 Å thick", "the search is short and can miss the lowest arrangement, and the barriers have no image lowering or band bending", "the k-mesh is shifted to leave out the zone's centre, so states at a band's very edge aren't sampled; a negative barrier means that the Fermi level lies in the band, and its size is rough", "VASP supplied the band edges' small steps from the k-mesh to the true extrema, and the spin–orbit shift"], "caution": "Some of these results are doubtful; see the notes after them.", "electron_barrier_eV": 0.35, "hole_barrier_eV": 0.9, "hse06_band_gap_eV": 1.24, "interface_energy_J_per_m2": 1.06, "interface_energy_with_no_reservoir_J_per_m2": 1.7, "values_are": "means over the cells", "cells_without_a_result": 0, "barrier_standard_error_eV": 0.15, "barrier_standard_error_is": "from the difference between a cell's two interfaces", "chemical_potentials_against_the_elements_eV": {"Cd": -0.57, "Te": -0.57, "Ru": -0.71, "Al": -0.71}, "cells": [{"contact_face": "(100)", "contact_strains_percent": [4.3, -1.6], "area_angstrom2": 91.3, "formula": "Al50Cd29Ru40Te35", "electron_barrier_eV": 0.44, "hole_barrier_eV": 0.8, "interface_energy_J_per_m2": 0.96, "rough_electron_barriers_at_the_semiconductors_upper_and_lower_faces_from_the_field_in_its_middle_eV": [0.57, 0.31], "k_mesh": [4, 2, 1], "largest_force_eV_per_angstrom": 0.052, "relaxation_settled": true, "thickest_mixed_layer_angstrom": 0.0, "contact_atoms": 90, "contact_atoms_over_3.6_angstrom_from_the_semiconductors": 65, "structure_from_the_learned_potential": {"lattice_angstrom": [[0.0, 6.561, 0.0], [-13.917, 0.0, 0.0], [-4.62, 0.027, 38.852]], "species": ["Al", "Al", "Al", "Al", "Al", "Al", "Al", "Al", "Al", "Al", "Ru", "Ru", "Ru", "Ru", "Ru", "Ru", "Ru", "Ru", "Ru", "Ru", "Al", "Al", "Al", "Al", "Al", "Al", "Al", "Al", "Al", "Al", "Te", "Te", "Te", "Te", "Te", "Te", "Cd", "Cd", "Cd", "Te", "Te", "Te", "Cd", "Cd", "Cd", "Te", "Te", "Te", "Cd", "Cd", "Cd", "Te", "Te", "Te", "Cd", "Cd", "Cd", "Te", "Te", "Te", "Cd", "Cd", "Cd", "Te", "Te", "Te", "Cd", "Cd", "Cd", "Te", "Te", "Te", "Cd", "Cd", "Cd", "Te", "Te", "Te", "Cd", "Cd", "Cd", "Te", "Cd", "Cd", "Te", "Cd", "Te", "Cd", "Te", "Te", "Cd", "Te", "Te", "Te", "Al", "Al", "Al", "Al", "Al", "Al", "Al", "Al", "Al", "Al", "Ru", "Ru", "Ru", "Ru", "Ru", "Ru", "Ru", "Ru", "Ru", "Ru", "Al", "Al", "Al", "Al", "Al", "Al", "Al", "Al", "Al", "Al", "Ru", "Ru", "Ru", "Ru", "Ru", "Ru", "Ru", "Ru", "Ru", "Ru", "Al", "Al", "Al", "Al", "Al", "Al", "Al", "Al", "Al", "Al", "Ru", "Ru", "Ru", "Ru", "Ru", "Ru", "Ru", "Ru", "Ru", "Ru"], "cartesian_positions_angstrom": [[-11.848, 1.814, -15.763], [-7.697, 0.501, -15.75], [-9.063, 3.132, -15.752], [-4.872, 1.842, -15.73], [-10.462, 5.748, -15.752], [-6.283, 4.449, -15.73], [-13.248, 4.448, -15.73], [-0.724, 0.496, -15.718], [-3.482, 5.758, -15.698], [-2.102, 3.146, -15.694], [-6.975, 2.486, -14.229], [-5.624, 6.43, -14.226], [-11.146, 3.758, -14.236], [-12.528, 6.423, -14.21], [-13.906, 2.449, -14.198], [-9.773, 1.152, -14.21], [-2.808, 1.17, -14.146], [-8.39, 5.102, -14.169], [-4.175, 3.803, -14.116], [-1.404, 5.092, -14.101], [-9.091, 3.065, -12.944], [-4.932, 1.804, -12.931], [-13.118, 4.403, -12.937], [-6.331, 4.462, -12.921], [-10.514, 5.754, -12.932], [-7.678, 0.557, -12.926], [-0.683, 0.531, -12.884], [-3.558, 5.83, -12.877], [-2.037, 3.068, -12.865], [-11.822, 1.811, -12.857], [-8.674, 4.952, -11.081], [-0.89, 5.011, -11.037], [-4.577, 4.169, -10.975], [-11.605, 1.766, -9.654], [-6.924, 1.663, -9.408], [-2.3, 1.716, -9.313], [-4.596, 0.126, -9.022], [-9.315, 0.309, -8.874], [-13.866, 0.3, -8.85], [0.029, 4.859, -6.907], [-9.288, 4.859, -6.924], [-4.653, 4.868, -6.895], [-11.591, 3.201, -7.059], [-6.941, 3.191, -7.022], [-2.341, 3.246, -6.966], [-11.598, 1.64, -4.639], [-6.959, 1.64, -4.639], [-2.32, 1.64, -4.639], [-9.278, 0.0, -4.639], [-4.639, 0.0, -4.639], [0.0, 0.0, -4.639], [-9.278, 4.92, -2.32], [-4.639, 4.92, -2.32], [0.0, 4.92, -2.32], [-6.959, 3.28, -2.32], [-2.32, 3.28, -2.32], [-11.598, 3.28, -2.32], [-6.959, 1.64, 0.0], [-2.32, 1.64, 0.0], [-11.598, 1.64, 0.0], [-4.639, 0.0, 0.0], [0.0, 0.0, 0.0], [-9.278, 0.0, 0.0], [-4.639, 4.92, 2.32], [0.0, 4.92, 2.32], [-9.278, 4.92, 2.32], [-2.32, 3.28, 2.32], [-11.598, 3.28, 2.32], [-6.959, 3.28, 2.32], [-2.32, 1.64, 4.639], [-11.598, 1.64, 4.639], [-6.959, 1.64, 4.639], [0.0, 0.0, 4.639], [-9.278, 0.0, 4.639], [-4.639, 0.0, 4.639], [0.013, 4.932, 6.987], [-9.31, 4.964, 7.004], [-4.605, 4.945, 6.982], [-11.6, 3.252, 6.966], [-6.974, 3.408, 6.819], [-2.282, 3.286, 6.959], [-6.967, 1.646, 9.045], [-4.549, 0.137, 9.23], [-9.395, 0.087, 9.333], [-11.653, 1.712, 9.304], [-13.863, 6.533, 9.336], [-2.235, 1.687, 9.328], [-6.96, 3.742, 10.931], [-4.528, 4.942, 11.568], [-9.266, 5.06, 11.76], [-2.311, 3.088, 11.795], [-0.234, 5.066, 11.86], [-11.479, 2.191, 12.644], [-7.165, 1.358, 12.7], [-1.126, 5.81, 14.315], [-8.217, 5.691, 14.349], [-4.006, 4.514, 14.344], [-2.547, 1.875, 14.365], [-13.72, 3.196, 14.387], [-10.857, 4.49, 14.434], [-5.253, 0.523, 14.443], [-12.339, 0.474, 14.452], [-9.516, 1.839, 14.479], [-6.695, 3.228, 14.51], [-7.423, 1.164, 15.658], [-11.615, 2.504, 15.701], [-3.216, 6.447, 15.686], [-1.872, 3.846, 15.703], [-0.476, 1.203, 15.717], [-4.609, 2.528, 15.753], [-12.982, 5.115, 15.75], [-6.046, 5.148, 15.76], [-10.212, 6.422, 15.789], [-8.82, 3.807, 15.802], [-1.158, 5.787, 17.242], [-2.547, 1.852, 17.244], [-13.694, 3.154, 17.253], [-3.946, 4.497, 17.253], [-5.326, 0.549, 17.262], [-12.306, 0.544, 17.266], [-8.11, 5.802, 17.275], [-9.508, 1.84, 17.279], [-6.72, 3.146, 17.275], [-10.916, 4.453, 17.287], [-7.418, 1.195, 18.71], [-6.027, 5.132, 18.731], [-4.637, 2.509, 18.717], [-10.207, 6.439, 18.734], [-8.811, 3.821, 18.742], [-0.468, 1.191, 18.704], [-12.996, 5.126, 18.724], [-11.6, 2.498, 18.712], [-3.246, 6.445, 18.704], [-1.858, 3.819, 18.699], [-6.729, 3.165, 20.208], [-5.342, 0.536, 20.199], [-3.951, 4.474, 20.191], [-9.499, 1.856, 20.206], [-8.108, 5.791, 20.211], [-13.685, 3.159, 20.185], [-12.296, 0.532, 20.194], [-10.9, 4.47, 20.204], [-2.558, 1.85, 20.182], [-1.162, 5.783, 20.182], [-7.417, 1.197, 21.693], [-6.031, 5.127, 21.706], [-4.644, 2.503, 21.675], [-10.2, 6.444, 21.676], [-8.807, 3.827, 21.71], [-0.467, 1.188, 21.654], [-12.99, 5.124, 21.676], [-11.593, 2.502, 21.666], [-3.254, 6.436, 21.659], [-1.857, 3.815, 21.648]]}, "structure_relaxed_in_r2scan": {"lattice_angstrom": [[0.0, 6.561, 0.0], [-13.917, 0.0, 0.0], [-4.627, 0.032, 38.862]], "species": ["Al", "Al", "Al", "Al", "Al", "Al", "Al", "Al", "Al", "Al", "Ru", "Ru", "Ru", "Ru", "Ru", "Ru", "Ru", "Ru", "Ru", "Ru", "Al", "Al", "Al", "Al", "Al", "Al", "Al", "Al", "Al", "Al", "Te", "Te", "Te", "Te", "Te", "Te", "Cd", "Cd", "Cd", "Te", "Te", "Te", "Cd", "Cd", "Cd", "Te", "Te", "Te", "Cd", "Cd", "Cd", "Te", "Te", "Te", "Cd", "Cd", "Cd", "Te", "Te", "Te", "Cd", "Cd", "Cd", "Te", "Te", "Te", "Cd", "Cd", "Cd", "Te", "Te", "Te", "Cd", "Cd", "Cd", "Te", "Te", "Te", "Cd", "Cd", "Cd", "Te", "Cd", "Cd", "Te", "Cd", "Te", "Cd", "Te", "Te", "Cd", "Te", "Te", "Te", "Al", "Al", "Al", "Al", "Al", "Al", "Al", "Al", "Al", "Al", "Ru", "Ru", "Ru", "Ru", "Ru", "Ru", "Ru", "Ru", "Ru", "Ru", "Al", "Al", "Al", "Al", "Al", "Al", "Al", "Al", "Al", "Al", "Ru", "Ru", "Ru", "Ru", "Ru", "Ru", "Ru", "Ru", "Ru", "Ru", "Al", "Al", "Al", "Al", "Al", "Al", "Al", "Al", "Al", "Al", "Ru", "Ru", "Ru", "Ru", "Ru", "Ru", "Ru", "Ru", "Ru", "Ru"], "cartesian_positions_angstrom": [[-11.84, 1.813, -15.774], [-7.698, 0.497, -15.755], [-9.056, 3.127, -15.754], [-4.862, 1.85, -15.734], [-10.454, 5.756, -15.759], [-6.282, 4.44, -15.732], [-13.244, 4.444, -15.734], [-0.718, 0.496, -15.72], [-3.467, 5.754, -15.697], [-2.101, 3.144, -15.694], [-6.972, 2.482, -14.231], [-5.616, 6.426, -14.256], [-11.133, 3.765, -14.272], [-12.53, 6.425, -14.247], [-13.895, 2.464, -14.213], [-9.768, 1.147, -14.218], [-2.799, 1.171, -14.163], [-8.394, 5.101, -14.187], [-4.175, 3.813, -14.115], [-1.387, 5.095, -14.109], [-9.097, 3.06, -12.95], [-4.928, 1.791, -12.957], [-13.079, 4.413, -12.944], [-6.346, 4.467, -12.934], [-10.531, 5.752, -12.937], [-7.672, 0.555, -12.95], [-0.659, 0.545, -12.901], [-3.55, 5.849, -12.89], [-2.027, 3.06, -12.886], [-11.816, 1.816, -12.886], [-8.712, 4.964, -11.083], [-0.875, 4.978, -11.067], [-4.597, 4.202, -10.998], [-11.621, 1.773, -9.6], [-6.954, 1.673, -9.387], [-2.321, 1.71, -9.323], [-4.631, 0.151, -8.99], [-9.336, 0.329, -8.84], [-13.885, 0.315, -8.836], [0.018, 4.858, -6.903], [-9.294, 4.856, -6.911], [-4.654, 4.868, -6.886], [-11.601, 3.2, -7.063], [-6.946, 3.204, -7.028], [-2.343, 3.241, -6.989], [-11.598, 1.64, -4.639], [-6.959, 1.64, -4.639], [-2.32, 1.64, -4.639], [-9.278, 0.0, -4.639], [-4.639, 0.0, -4.639], [0.0, 0.0, -4.639], [-9.278, 4.92, -2.32], [-4.639, 4.92, -2.32], [0.0, 4.92, -2.32], [-6.959, 3.28, -2.32], [-2.32, 3.28, -2.32], [-11.598, 3.28, -2.32], [-6.959, 1.64, 0.0], [-2.32, 1.64, 0.0], [-11.598, 1.64, 0.0], [-4.639, 0.0, 0.0], [0.0, 0.0, 0.0], [-9.278, 0.0, 0.0], [-4.639, 4.92, 2.32], [0.0, 4.92, 2.32], [-9.278, 4.92, 2.32], [-2.32, 3.28, 2.32], [-11.598, 3.28, 2.32], [-6.959, 3.28, 2.32], [-2.32, 1.64, 4.639], [-11.598, 1.64, 4.639], [-6.959, 1.64, 4.639], [0.0, 0.0, 4.639], [-9.278, 0.0, 4.639], [-4.639, 0.0, 4.639], [0.016, 4.928, 6.979], [-9.312, 4.965, 7.0], [-4.609, 4.94, 6.972], [-11.595, 3.248, 6.973], [-6.981, 3.399, 6.835], [-2.286, 3.294, 6.966], [-6.961, 1.647, 9.058], [-4.556, 0.116, 9.236], [-9.385, 0.089, 9.344], [-11.648, 1.713, 9.318], [-13.844, 6.516, 9.346], [-2.228, 1.654, 9.308], [-6.981, 3.743, 10.96], [-4.523, 4.924, 11.548], [-9.27, 5.097, 11.778], [-2.307, 3.105, 11.73], [-0.251, 5.07, 11.856], [-11.501, 2.18, 12.647], [-7.085, 1.335, 12.702], [-1.12, 5.824, 14.315], [-8.238, 5.694, 14.374], [-4.022, 4.503, 14.357], [-2.548, 1.865, 14.391], [-13.713, 3.19, 14.41], [-10.85, 4.495, 14.463], [-5.237, 0.53, 14.465], [-12.33, 0.473, 14.469], [-9.524, 1.835, 14.494], [-6.696, 3.238, 14.51], [-7.42, 1.168, 15.659], [-11.617, 2.505, 15.72], [-3.22, 6.438, 15.696], [-1.874, 3.851, 15.694], [-0.477, 1.206, 15.726], [-4.613, 2.525, 15.774], [-12.982, 5.117, 15.761], [-6.054, 5.152, 15.76], [-10.229, 6.427, 15.821], [-8.811, 3.802, 15.816], [-1.16, 5.79, 17.24], [-2.545, 1.857, 17.243], [-13.696, 3.159, 17.254], [-3.946, 4.494, 17.254], [-5.332, 0.543, 17.263], [-12.314, 0.552, 17.274], [-8.111, 5.81, 17.278], [-9.508, 1.842, 17.288], [-6.718, 3.144, 17.277], [-10.912, 4.446, 17.297], [-7.417, 1.199, 18.713], [-6.028, 5.132, 18.737], [-4.641, 2.505, 18.726], [-10.205, 6.443, 18.75], [-8.812, 3.826, 18.751], [-0.47, 1.199, 18.715], [-12.999, 5.129, 18.728], [-11.605, 2.498, 18.724], [-3.246, 6.446, 18.714], [-1.861, 3.825, 18.702], [-6.733, 3.168, 20.211], [-5.347, 0.534, 20.204], [-3.952, 4.471, 20.19], [-9.497, 1.86, 20.21], [-8.104, 5.793, 20.214], [-13.684, 3.164, 20.187], [-12.298, 0.53, 20.197], [-10.904, 4.47, 20.208], [-2.558, 1.855, 20.184], [-1.16, 5.789, 20.181], [-7.416, 1.199, 21.692], [-6.03, 5.125, 21.711], [-4.647, 2.506, 21.672], [-10.2, 6.445, 21.677], [-8.808, 3.835, 21.714], [-0.469, 1.193, 21.652], [-12.993, 5.125, 21.679], [-11.593, 2.5, 21.667], [-3.26, 6.437, 21.65], [-1.853, 3.821, 21.64]]}}, {"contact_face": "(210)", "contact_strains_percent": [3.7, -1.6], "area_angstrom2": 60.9, "formula": "Al30Cd26Ru27Te27", "electron_barrier_eV": 0.26, "hole_barrier_eV": 0.99, "interface_energy_J_per_m2": 1.16, "rough_electron_barriers_at_the_semiconductors_upper_and_lower_faces_from_the_field_in_its_middle_eV": [0.52, -0.01], "k_mesh": [4, 4, 1], "largest_force_eV_per_angstrom": 0.114, "relaxation_settled": true, "thickest_mixed_layer_angstrom": 0.0, "contact_atoms": 57, "contact_atoms_over_3.6_angstrom_from_the_semiconductors": 40, "structure_from_the_learned_potential": {"lattice_angstrom": [[0.0, 6.561, 0.0], [-9.278, 0.0, 0.0], [-0.013, 2.601, 43.445]], "species": ["Al", "Al", "Al", "Ru", "Ru", "Ru", "Al", "Al", "Al", "Ru", "Ru", "Ru", "Al", "Al", "Al", "Cd", "Cd", "Te", "Te", "Cd", "Te", "Te", "Cd", "Te", "Cd", "Cd", "Te", "Te", "Te", "Cd", "Cd", "Te", "Te", "Cd", "Cd", "Te", "Te", "Cd", "Cd", "Te", "Te", "Cd", "Cd", "Te", "Te", "Cd", "Cd", "Te", "Te", "Cd", "Cd", "Te", "Te", "Cd", "Cd", "Te", "Cd", "Te", "Cd", "Cd", "Cd", "Te", "Te", "Te", "Te", "Cd", "Cd", "Te", "Al", "Al", "Al", "Ru", "Ru", "Ru", "Al", "Al", "Al", "Ru", "Ru", "Ru", "Al", "Al", "Al", "Ru", "Ru", "Ru", "Al", "Al", "Al", "Ru", "Ru", "Ru", "Al", "Al", "Al", "Ru", "Ru", "Ru", "Al", "Al", "Al", "Ru", "Ru", "Ru", "Al", "Al", "Al", "Ru", "Ru", "Ru"], "cartesian_positions_angstrom": [[-6.957, 1.388, -18.217], [-0.774, 1.373, -18.194], [-3.86, 1.374, -18.195], [-2.317, 3.371, -17.526], [-5.393, 3.409, -17.493], [-8.519, 3.408, -17.492], [-6.957, 5.345, -16.985], [-0.768, 5.358, -16.976], [-3.867, 5.358, -16.976], [-5.468, 0.654, -16.142], [-8.444, 0.655, -16.14], [-2.318, 0.607, -16.056], [-6.955, 2.683, -15.8], [-3.892, 2.566, -15.756], [-0.744, 2.568, -15.756], [-0.656, 6.044, -14.126], [-3.979, 6.047, -14.125], [-6.955, 0.922, -13.84], [-2.317, 2.23, -13.613], [-6.95, 3.191, -11.898], [-9.243, 4.95, -11.623], [-4.664, 4.953, -11.621], [-2.314, 3.538, -10.991], [-6.953, 1.773, -9.383], [-4.74, 0.045, -9.274], [-9.162, 0.043, -9.281], [-2.312, 1.535, -9.109], [-4.65, 4.936, -6.988], [0.02, 4.938, -6.99], [-2.313, 3.327, -6.878], [-6.954, 3.283, -6.933], [-2.32, 1.64, -4.639], [-6.959, 1.64, -4.639], [0.0, 0.0, -4.639], [-4.639, 0.0, -4.639], [0.0, 4.92, -2.32], [-4.639, 4.92, -2.32], [-6.959, 3.28, -2.32], [-2.32, 3.28, -2.32], [-6.959, 1.64, 0.0], [-2.32, 1.64, 0.0], [-4.639, 0.0, 0.0], [0.0, 0.0, 0.0], [-4.639, 4.92, 2.32], [0.0, 4.92, 2.32], [-2.32, 3.28, 2.32], [-6.959, 3.28, 2.32], [-2.32, 1.64, 4.639], [-6.959, 1.64, 4.639], [0.0, 0.0, 4.639], [-4.639, 0.0, 4.639], [0.022, 4.928, 6.969], [-4.66, 4.947, 6.985], [-6.948, 3.266, 6.952], [-2.326, 3.346, 6.904], [-2.32, 1.61, 9.151], [-9.266, 0.027, 9.281], [-6.959, 1.671, 9.297], [-4.646, 6.585, 9.327], [-2.306, 3.207, 11.429], [-7.008, 3.428, 11.555], [-0.11, 4.977, 11.628], [-4.542, 4.931, 11.633], [-6.577, 1.601, 13.711], [-2.252, 1.745, 13.922], [-3.809, 5.532, 14.381], [-0.861, 5.538, 14.385], [-6.972, 5.294, 14.545], [-3.839, 2.841, 16.04], [-0.82, 2.854, 16.051], [-6.966, 2.736, 16.051], [-8.51, 4.776, 16.534], [-5.425, 4.782, 16.548], [-2.338, 4.81, 16.638], [-3.907, 0.102, 17.388], [-0.752, 0.098, 17.386], [-6.97, 0.114, 17.412], [-8.531, 2.068, 17.881], [-5.402, 2.069, 17.895], [-2.33, 2.043, 17.915], [-6.969, 4.048, 18.596], [-0.792, 4.043, 18.634], [-3.863, 4.042, 18.637], [-5.425, 5.993, 19.312], [-8.511, 5.994, 19.31], [-2.329, 6.005, 19.32], [-3.88, 1.408, 19.946], [-6.97, 1.416, 19.933], [-0.775, 1.409, 19.943], [-5.424, 3.369, 20.591], [-8.513, 3.368, 20.589], [-2.328, 3.367, 20.602], [-3.875, 5.329, 21.286], [-6.97, 5.327, 21.285], [-0.782, 5.329, 21.286], [-5.425, 0.747, 21.921], [-8.513, 0.747, 21.922], [-2.329, 0.748, 21.925], [-3.878, 2.716, 22.58], [-6.97, 2.72, 22.576], [-0.78, 2.716, 22.58], [-5.422, 4.683, 23.27], [-8.517, 4.683, 23.271], [-2.33, 4.671, 23.268], [-3.873, 0.084, 23.89], [-6.969, 0.086, 23.894], [-0.786, 0.084, 23.891], [-5.419, 2.052, 24.551], [-8.52, 2.051, 24.552], [-2.33, 2.044, 24.567]]}, "structure_relaxed_in_r2scan": {"lattice_angstrom": [[0.0, 6.561, 0.0], [-9.278, 0.0, 0.0], [-0.009, 2.632, 43.454]], "species": ["Al", "Al", "Al", "Ru", "Ru", "Ru", "Al", "Al", "Al", "Ru", "Ru", "Ru", "Al", "Al", "Al", "Cd", "Cd", "Te", "Te", "Cd", "Te", "Te", "Cd", "Te", "Cd", "Cd", "Te", "Te", "Te", "Cd", "Cd", "Te", "Te", "Cd", "Cd", "Te", "Te", "Cd", "Cd", "Te", "Te", "Cd", "Cd", "Te", "Te", "Cd", "Cd", "Te", "Te", "Cd", "Cd", "Te", "Te", "Cd", "Cd", "Te", "Cd", "Te", "Cd", "Cd", "Cd", "Te", "Te", "Te", "Te", "Cd", "Cd", "Te", "Al", "Al", "Al", "Ru", "Ru", "Ru", "Al", "Al", "Al", "Ru", "Ru", "Ru", "Al", "Al", "Al", "Ru", "Ru", "Ru", "Al", "Al", "Al", "Ru", "Ru", "Ru", "Al", "Al", "Al", "Ru", "Ru", "Ru", "Al", "Al", "Al", "Ru", "Ru", "Ru", "Al", "Al", "Al", "Ru", "Ru", "Ru"], "cartesian_positions_angstrom": [[-6.955, 1.359, -18.193], [-0.769, 1.338, -18.158], [-3.864, 1.338, -18.158], [-2.316, 3.337, -17.555], [-5.393, 3.387, -17.53], [-8.518, 3.387, -17.529], [-6.955, 5.326, -16.977], [-0.776, 5.343, -16.96], [-3.858, 5.343, -16.96], [-5.467, 0.649, -16.137], [-8.444, 0.648, -16.136], [-2.317, 0.654, -16.026], [-6.955, 2.696, -15.81], [-3.926, 2.591, -15.77], [-0.707, 2.589, -15.77], [-0.713, 5.995, -14.156], [-3.922, 5.996, -14.156], [-6.956, 0.904, -13.848], [-2.317, 2.372, -13.669], [-6.952, 3.162, -11.961], [-9.233, 4.95, -11.608], [-4.674, 4.953, -11.606], [-2.315, 3.561, -10.986], [-6.954, 1.787, -9.373], [-4.752, 0.049, -9.289], [-9.155, 0.048, -9.292], [-2.314, 1.534, -9.116], [-4.65, 4.941, -6.978], [0.018, 4.942, -6.979], [-2.315, 3.324, -6.903], [-6.956, 3.285, -6.948], [-2.32, 1.64, -4.639], [-6.959, 1.64, -4.639], [0.0, 0.0, -4.639], [-4.639, 0.0, -4.639], [0.0, 4.92, -2.32], [-4.639, 4.92, -2.32], [-6.959, 3.28, -2.32], [-2.32, 3.28, -2.32], [-6.959, 1.64, 0.0], [-2.32, 1.64, 0.0], [-4.639, 0.0, 0.0], [0.0, 0.0, 0.0], [-4.639, 4.92, 2.32], [0.0, 4.92, 2.32], [-2.32, 3.28, 2.32], [-6.959, 3.28, 2.32], [-2.32, 1.64, 4.639], [-6.959, 1.64, 4.639], [0.0, 0.0, 4.639], [-4.639, 0.0, 4.639], [0.016, 4.928, 6.957], [-4.658, 4.946, 6.97], [-6.951, 3.279, 6.953], [-2.329, 3.341, 6.925], [-2.318, 1.618, 9.169], [-9.271, 0.027, 9.279], [-6.958, 1.659, 9.261], [-4.639, 6.586, 9.325], [-2.319, 3.215, 11.466], [-7.019, 3.424, 11.513], [-0.102, 4.976, 11.616], [-4.565, 4.929, 11.614], [-6.53, 1.617, 13.641], [-2.256, 1.745, 13.948], [-3.822, 5.531, 14.389], [-0.854, 5.516, 14.4], [-6.984, 5.312, 14.6], [-3.828, 2.818, 16.084], [-0.82, 2.816, 16.081], [-6.95, 2.685, 16.04], [-8.502, 4.722, 16.541], [-5.426, 4.745, 16.546], [-2.332, 4.792, 16.626], [-3.933, 0.1, 17.369], [-0.704, 0.098, 17.363], [-6.975, 0.116, 17.398], [-8.519, 2.076, 17.907], [-5.401, 2.07, 17.92], [-2.324, 2.034, 17.953], [-6.964, 4.045, 18.569], [-0.792, 4.047, 18.613], [-3.86, 4.049, 18.618], [-5.431, 5.991, 19.31], [-8.501, 5.987, 19.309], [-2.323, 6.02, 19.292], [-3.889, 1.406, 19.956], [-6.969, 1.42, 19.944], [-0.754, 1.408, 19.948], [-5.423, 3.391, 20.594], [-8.507, 3.392, 20.593], [-2.324, 3.383, 20.594], [-3.858, 5.337, 21.293], [-6.965, 5.336, 21.306], [-0.792, 5.336, 21.296], [-5.416, 0.75, 21.926], [-8.514, 0.75, 21.927], [-2.324, 0.759, 21.928], [-3.874, 2.725, 22.578], [-6.966, 2.725, 22.574], [-0.776, 2.726, 22.578], [-5.412, 4.684, 23.282], [-8.515, 4.683, 23.284], [-2.326, 4.661, 23.284], [-3.864, 0.098, 23.895], [-6.965, 0.096, 23.899], [-0.785, 0.098, 23.895], [-5.416, 2.062, 24.565], [-8.513, 2.062, 24.566], [-2.325, 2.049, 24.59]]}}], "notes_on_the_results": {"notes": ["in cell 1 the two interfaces together are rich in the semiconductor's anions, as the search could choose among a face's endings and add atoms; a real contact with fewer to draw on could have another barrier", "at electron barriers under 0.12 eV the Fermi level is inside r²SCAN's own conduction band, whose electrons may hold the barrier up", "the search could add or remove atoms at the chemical potentials given, as if from a reservoir, and the interface energy includes what that gained; had the two crystals been their only source, with pure elements left over, the same cells would give 1.70 J/m², or less if those elements reacted in turn", "the calculated gap is 0.2 to 0.4 eV narrower than the measured one"]}, "run_times": ["structure search with the learned potential PET-MAD, 4 runs (110 to 193 atoms): 432 to 1,100 s each on 16 vCPUs (AMD EPYC).", "r²SCAN relaxation in our DFT code, 2 runs (110 to 154 atoms): 154 to 217 s each on 16 vCPUs (AMD EPYC, Intel Xeon).", "r²SCAN single point in our DFT code (154 atoms): 672 s on 16 vCPUs (AMD EPYC).", "r²SCAN single point in our DFT code (110 atoms): 206 s on 16 vCPUs (AMD EPYC)."]}